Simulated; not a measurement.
{"formula": "Mg2AuGe", "space_group": "P4/mmm", "property": "Bader charges", "method": {"name": "r²SCAN, with Bader's analysis of the density", "program": "our DFT code", "known_error": "In our tests on over 100 crystals, our DFT code's and VASP's mean charges of an element differed by 0.01 e in the median, and by about 0.3 e at most, in perchlorates, where our DFT code's match a calculation with all the electrons."}, "notes": ["A Bader charge is not an oxidation state: in a salt it's usually smaller, and in an alloy it also counts how the atoms share the space.", "Our own script averages the atoms' charges, and gives any maximum of the density on a bond between two like atoms of a non-metal or metalloid to those atoms.", "Electrons between the atoms, as in an electride, count as an atom's unless the density has a maximum there.", "The values leave out spin–orbit coupling."], "caution": "The crystal's structure or ground state is in some doubt; see the notes after the results.", "values": {"mean_charges_e": {"Mg": 1.6, "Au": -1.85, "Ge": -1.34}, "mean_basin_volumes_Å3": {"Mg": 6.0, "Au": 31.6, "Ge": 28.0}}, "structure": {"cell": {"a": 4.321, "c": 3.837}, "sites": [["Mg", "2e", 0, 0.5, 0.5], ["Au", "1a", 0, 0, 0], ["Ge", "1c", 0.5, 0.5, 0]], "relaxed_in": "r²SCAN", "starting_structure": "a calculated one from the Alexandria database"}, "ground_state": {"method": "r²SCAN", "program": "our DFT code", "energy_above_hull_meV_per_atom": 125, "magnetic_order": "none"}, "notes_on_the_results": {"notes": ["The remaining notes are on the crystal's structure and ground state.", "Started from a learned potential's guess instead, DFT relaxes the crystal into another form, with space group P4/mmm and 18.03 Å³ per atom, which is 8 meV per atom lower, and which the energy above the hull doesn't count."]}, "run_times": {"this_property": ["Our DFT code, r²SCAN single point with Bader charges (4 atoms, 2,904 k-points): 17 s on 4 vCPUs (Intel Xeon)."]}}